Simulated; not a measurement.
{"formula": "BaTiO3", "space_group": "R3m", "property": "a dopant's or impurity's charge states, levels and formation energy", "of": {"defect": "Zr on Ti's site"}, "series": ["Guests on Ti's site in BaTiO3 (R3m)", "Zr on Ti's site in different crystals"], "results": {"r²SCAN": {"method": {"name": "r²SCAN supercell at one k-point, searched from several starting structures in PBEsol, corrected for its size, and set against HSE06's band edges, with the energies of the states that are stable or nearly so from a larger supercell of 130 atoms", "program": "VASP 6.6.1 for the supercells and the alignment of the band edges, and our DFT code for the host's permittivities, gap in HSE06 and competing phases, with our own scripts for the search, the relaxations and the size correction", "known_error": "As it's run here, against 33 measured levels of 4d and 5d metals on a site (21 in Si or Ge), this method was 0.18 eV off on average, or 14% of the gap (35% at worst), and mostly too high, where guessing mid-gap is 26% off. Any that it didn't find in the gap (5) count as at its edge. That passed our mark. The tests of the method as it's run here weren't blind: the calculation, and our rules for which values count, were refined after results on those cases had been seen, though nothing was fitted to them. Formation energies were checked only for 8 interstitial 3d metals in Si, and were 0.43 eV (16%) from measured ones on average, and mostly too low.", "formation_energies": "They are VASP's, all raised by 0.12 eV, which is our DFT code's difference from it on single points at a charge of 0, each with its own elements. That is because VASP's PAW files here are lighter."}, "values": {"host_band_gap_in_HSE06_eV": 3.96, "stable_charges": [0], "transition_levels": [], "formation_energy_with_fermi_level_at_valence_band_top_eV": {"0": 0.1}, "formation_energy_with_fermi_level_in_mid_gap_eV": 0.1, "growth_for_these_energies": {"favours_the_defect": "most", "chemical_potentials_from_elements_at_0_K_eV": {"Zr": -1.22, "Ti": -0.29}, "in_equilibrium_with": ["solid BaZrO₃ from the Materials Project"]}}, "bader_charges": {"method": "Bader's partition of r²SCAN's density in our DFT code, on VASP's structures and spins, in units of e. They are usually much smaller than formal charges.", "by_the_cell's_charge": {"0": {"guest": 2.61, "atom_that_it_replaces": 2.3, "nearest_neighbours": [{"element": "O", "count": 6, "mean_charge": -1.34, "in_the_perfect_crystal": -1.29}]}}}, "second_code": {"method": "Our DFT code repeated the stable states in r²SCAN as single points on VASP's structures and spins, with its own PAW files and its own energies of the elements. It then searched each for a lower electronic state, with the spin free and the atoms held. The structures, the band edges, any change in a larger supercell and any hydrogen-like estimate are taken from the first calculation, so those aren't checked. For a localised carrier only the closed shell at its structure was repeated, since its energy is taken from that.", "formation_energy_from_the_elements_in_mid_gap": {"VASP_eV": -0.95, "dft_eV": -0.83, "difference_as_percent": 12.1}, "search_by_charge": {"0": "It found no state more than 0.05 eV lower."}}}, "HSE06": {"method": {"name": "HSE06 supercell at one k-point, with the atoms relaxed from where r²SCAN left them after a search in PBEsol, and corrected for its size, with r²SCAN's changes of energy in a larger supercell of 130 atoms", "program": "Our DFT code, after the semilocal runs in VASP 6.6.1, with our own scripts for the search, the relaxations and the size correction", "known_error": "As it's run here, against 33 measured levels of 4d and 5d metals on a site (21 in Si or Ge), this method was 0.12 eV off on average, or 10% of the gap (32% at worst), and mostly too high, where guessing mid-gap is 26% off. Any that it didn't find in the gap (6) count as at its edge. That passed our mark. The tests of the method as it's run here weren't blind: the calculation, and our rules for which values count, were refined after results on those cases had been seen, though nothing was fitted to them."}, "values": {"host_band_gap_eV": 4.16, "stable_charges": null, "transition_levels": [{"charges": "+1/0", "above_valence_band_eV": null, "below_conduction_band_eV": null}]}}, "DD-RSH-CAM": {"method": {"name": "DD-RSH-CAM supercell at one k-point, with the atoms relaxed from where r²SCAN left them after a search in PBEsol, and corrected for its size, with r²SCAN's changes of energy in a larger supercell of 130 atoms", "program": "Our DFT code, after the semilocal runs in VASP 6.6.1, with our own scripts for the search, the relaxations and the size correction", "known_error": "As it's run here, against 31 measured levels of 4d and 5d metals on a site (21 in Si or Ge), this method was 0.17 eV off on average, or 13% of the gap (32% at worst), and mostly too high, where guessing mid-gap is 25% off. Any that it didn't find in the gap (6) count as at its edge. That passed our mark. It gave no value for 2 more. The tests of the method as it's run here weren't blind: the calculation, and our rules for which values count, were refined after results on those cases had been seen, though nothing was fitted to them."}, "values": {"host_band_gap_eV": 5.19, "stable_charges": null, "transition_levels": [{"charges": "+1/0", "above_valence_band_eV": null, "below_conduction_band_eV": null}]}}}, "agreement": "This defect has settled charges or levels only in r²SCAN, so no other functional confirms them.", "formation_energy_from_the_elements_in_mid_gap": {"about": "The guest comes from its element at 0 K, and any atom that it replaces returns to its own, so no compound limits their chemical potentials. The Fermi level is in the middle of HSE06's gap, and each method has its own lowest charge there. The elements have r²SCAN's structures and magnetic orders in each method, but for weak moments and moves worth under 0.05 eV, and any change that r²SCAN found in a larger supercell is added in each. Unless it's noted otherwise, the r²SCAN and rev-vdW-DF2 values are VASP's, shifted by our DFT code's difference from it on single points in r²SCAN. The HSE06 value comes from the same code and supercells as its levels, with no dispersion forces. The rev-vdW-DF2 value comes from single points in VASP on r²SCAN's structures and spins, at each charge within 0.5 eV of the lowest in r²SCAN. HSE06's and rev-vdW-DF2's formation energies haven't been checked against measurements. HSE06's value rests on elemental Ti and Zr, and a hybrid is poorly suited to a metal with partly filled d bands.", "r²SCAN": {"program": "VASP, shifted towards our DFT code", "charge": 0, "energy_eV": -0.83}, "HSE06": {"program": "our DFT code", "charge": 0, "energy_eV": -0.82, "by_charge_with_fermi_level_at_valence_band_top_eV": {"0": -0.82}}, "rev-vdW-DF2": {"program": "VASP, shifted towards our DFT code", "charge": 0, "energy_eV": -0.73}, "agreement": {"on_the_sign": "they agree", "spread_eV": 0.1, "spread_as_percent_of_the_mean_size": 13}}, "explaining_quantities": {"about": "These are for the first supercell, and the charges that came out stable, except those whose energy is only an estimate. Each functional relaxes from the last one's structure, and stops once it's predicted to gain under 8 meV more (16 in r²SCAN, after its first step), so distances may be a few hundredths of an Å off its own minimum, or still the last one's. One k-point can split bonds that should be equal, by as much as 6% for a soft centre in a narrow gap, and so a splitting of that size doesn't show a real distortion. A guest's move off its site may be false too. Orbitals are Kohn–Sham ones at the supercell's one k-point, which misses the band edges, and count from that functional's own valence-band top with no correction for the cell's charge, so they aren't transition levels. The nearest atoms needn't all be bonded.", "host_band_edges_on_r²SCAN's_structure_with_the_mean_potentials_aligned": {"r²SCAN": {"valence_band_top_eV": 0.0, "conduction_band_bottom_eV": 2.83}, "HSE06": {"valence_band_top_eV": -0.73, "conduction_band_bottom_eV": 3.23}}, "host_static_permittivity_in_r²SCAN_principal_values": [23.8, 46.5, 46.5], "r²SCAN": {"moments_and_shares": "within VASP's atomic spheres", "nearest_atoms_of_the_replaced_atom_Å": {"O": [1.89, 1.89, 1.9, 2.13, 2.14, 2.14]}, "by_charge": {"+1": {"is_settled": false, "nearest_atoms_Å": {"O": [2.06, 2.08, 2.09, 2.1, 2.11, 2.13]}, "guest_off_its_site_Å": 0.15, "largest_move_of_a_host_atom_Å": 0.25, "percent_of_the_trapped_carrier_on_the_guest": 0}, "0": {"nearest_atoms_Å": {"O": [2.06, 2.06, 2.09, 2.1, 2.12, 2.12]}, "guest_off_its_site_Å": 0.15, "largest_move_of_a_host_atom_Å": 0.24, "the_cell's_moment_μB": 0, "highest_filled_orbital": {"eV": -0.16, "percent_on_the_guest": 0}, "lowest_empty_orbital": {"eV": 2.86, "percent_on_the_guest": 2}}}}, "HSE06": {"moments_and_shares": "Hirshfeld's and Voronoi's, in our DFT code", "nearest_atoms_of_the_replaced_atom_Å": {"O": [1.85, 1.85, 1.86, 2.18, 2.19, 2.19]}, "by_charge": {"+1": {"is_settled": false, "nearest_atoms_Å": {"O": [2.03, 2.07, 2.07, 2.11, 2.14, 2.16]}, "guest_off_its_site_Å": 0.19, "largest_move_of_a_host_atom_Å": 0.3, "the_cell's_moment_μB": 1, "moment_on_the_guest_μB": 0.0, "highest_filled_orbital": {"eV": -0.24, "percent_on_the_guest": 0}, "lowest_empty_orbital": {"eV": 1.48, "percent_on_the_guest": 0}}, "0": {"is_settled": false, "nearest_atoms_Å": {"O": [2.04, 2.05, 2.07, 2.12, 2.13, 2.14]}, "guest_off_its_site_Å": 0.18, "largest_move_of_a_host_atom_Å": 0.3, "the_cell's_moment_μB": 0, "highest_filled_orbital": {"eV": -0.18, "percent_on_the_guest": 0}, "lowest_empty_orbital": {"eV": 4.31, "percent_on_the_guest": 2}}}}, "DD-RSH-CAM": {"moments_and_shares": "Hirshfeld's and Voronoi's, in our DFT code", "nearest_atoms_of_the_replaced_atom_Å": {"O": [1.84, 1.84, 1.85, 2.19, 2.2, 2.2]}, "by_charge": {"+2": {"is_settled": false, "nearest_atoms_Å": {"O": [1.96, 1.97, 2.04, 2.04, 2.15, 2.19]}, "guest_off_its_site_Å": 0.35, "largest_move_of_a_host_atom_Å": 1.37, "the_cell's_moment_μB": 0, "highest_filled_orbital": {"eV": -0.14, "percent_on_the_guest": 0}, "lowest_empty_orbital": {"eV": 5.2, "percent_on_the_guest": 2}}, "+1": {"is_settled": false, "nearest_atoms_Å": {"O": [2.03, 2.05, 2.07, 2.13, 2.14, 2.17]}, "guest_off_its_site_Å": 0.19, "largest_move_of_a_host_atom_Å": 0.31, "the_cell's_moment_μB": 1, "moment_on_the_guest_μB": 0.0, "highest_filled_orbital": {"eV": -0.23, "percent_on_the_guest": 0}, "lowest_empty_orbital": {"eV": 2.89, "percent_on_the_guest": 0}}, "0": {"is_settled": false, "nearest_atoms_Å": {"O": [2.04, 2.05, 2.06, 2.13, 2.14, 2.15]}, "guest_off_its_site_Å": 0.18, "largest_move_of_a_host_atom_Å": 0.3, "the_cell's_moment_μB": 0, "highest_filled_orbital": {"eV": -0.19, "percent_on_the_guest": 0}, "lowest_empty_orbital": {"eV": 5.33, "percent_on_the_guest": 2}}}}}, "structure": {"host": {"relaxed_in": "r²SCAN", "relaxed_by": "our DFT code", "cell": {"a": 5.68, "c": 6.994}, "sites": [["Ba", "3a", 0, 0, 0], ["Ti", "3a", 0, 0, 0.4865], ["O", "9b", 0.1634, 0.8366, 0.3496]], "starting_structure": "a measured one from the Crystallography Open Database"}, "defect_in_r²SCAN": {"supercell_vectors_Å": [[-5.68, 6.558, -4.663], [2.84, 8.198, 4.663], [5.68, 6.558, -4.663]], "the_16_nearest_atoms_from_the_guest_by_charge_Å": {"+1, not settled": [["O", -1.43, -0.86, -1.21], ["O", 0.04, 1.71, -1.19], ["O", -1.45, 0.82, 1.26], ["O", 0.06, -1.7, 1.23], ["O", 1.52, -0.86, -1.19], ["O", 1.52, 0.86, 1.22], ["Ba", 0.0, -3.29, -1.17], ["Ba", 2.85, 1.64, -1.19], ["Ba", 2.87, -1.65, 1.18], ["Ba", 0.01, 0.03, -3.52], ["Ba", -2.89, -1.65, 1.15], ["Ba", -2.87, 1.67, -1.19], ["Ba", -0.01, 3.32, 1.18], ["Ba", 0.01, 0.01, 3.54], ["Ti", -0.09, -3.28, 2.34], ["Ti", 2.8, -1.61, -2.41]], "0": [["O", -1.42, -0.87, -1.21], ["O", -1.42, 0.86, 1.22], ["O", 0.07, 1.7, -1.21], ["O", 0.07, -1.71, 1.22], ["O", 1.53, -0.86, -1.2], ["O", 1.52, 0.86, 1.21], ["Ba", -2.85, 1.65, -1.16], ["Ba", -2.86, -1.65, 1.17], ["Ba", 0.0, -3.3, -1.17], ["Ba", -0.01, 3.31, 1.19], ["Ba", 2.87, -1.65, 1.18], ["Ba", 2.88, 1.65, -1.17], ["Ba", 0.0, 0.0, -3.53], ["Ba", 0.0, -0.01, 3.53], ["Ti", 2.81, -1.61, -2.4], ["Ti", 2.81, 1.61, 2.42]]}}}, "notes": {"on all the methods": ["Charges from +2 to −2 were calculated, in a supercell of 60 atoms whose images lie 9.8 Å apart. There, at one mean-value k-point, away from Γ, VASP relaxed 37 defect structures with PBEsol, and then, with r²SCAN, the best at each charge that the defect held. A relaxation stops, often at its first step in the second functional, once it is predicted to gain under 4 meV more in the first or 8 meV in the second (16 after its first step), and that gain is counted. One that runs out of steps may have up to 50 meV left. The size correction (after Kumagai and Oba) uses a static permittivity of 24 to 47 by axis. Of the structures in PBEsol, 12 began from random distortions, at a charge of 0. Where PBEsol left other forms near the best there, the lowest few were relaxed in r²SCAN too. That stage found no clearly lower state that is counted.", "An electron that might trap itself beside it wasn't sought.", "Only the nearest neighbours are listed, so longer bonds may be left out.", "Every value leaves out spin–orbit coupling, which in r²SCAN hardly changes the host's gap.", "The host was relaxed with its symmetry kept. On a coarser k-mesh that both codes took, VASP's gap with the supercell's PAW files differs from our DFT code's in HSE06 by −0.079 eV (−2.0%), and in DD-RSH-CAM by −0.089 eV (−1.8%). The conduction-band bottom is set by our DFT code's gap, so depths below it from VASP's cells would change by as much against VASP's own.", "DD-RSH-CAM's share of exact exchange comes from the electronic permittivity in r²SCAN, and wasn't made self-consistent. Fitted to the screening in the random-phase approximation on r²SCAN's bands, its inverse range is 1.46 Å⁻¹.", "The search can still miss a lower structure. In 91 settled defects of a random sample, twelve further random starting structures at each charge that they held lowered the least energy at some Fermi level by over 0.1 eV in 11, in r²SCAN's first supercell. The median of those falls was 0.4 eV (17% of the gap), and the largest 1.9 eV. Counting unstable charges too, 27 of 424 states fell by over 0.1 eV. This record's values include no such further random structures.", "To scale any error here, 0.1 eV is 2.5% of this crystal's gap in HSE06. The tests and other runs of ours that the methods' notes cite mostly used earlier builds of the programs."], "on r²SCAN": ["Aligned by the mean electrostatic potential, HSE06's valence-band top lies 0.73 eV below r²SCAN's, and its conduction-band bottom 0.41 eV above r²SCAN's, whose gap is 2.83 eV with the supercell's settings. Unless it is said below, a deep level stays put while those edges move, so its depth changes by that edge's shift.", "With r²SCAN, VASP also relaxed the states that are stable or nearly so in a larger supercell, of 130 atoms whose images lie 12.7 Å apart, and corrected them likewise. That changed their energies by +0.06 eV at +1 with the hole trapped and +0.06 eV at 0. The results include those changes, while the structures and the relaxation that follows a capture are the first cell's. Any other charge takes the change of the nearest one that was repeated without a trapped carrier. Counting from the valence-band top, the first cell alone gave (+1/0) at 0.29 eV. Not all of that is settled.", "At a charge of 0, it has 6 O at 2.06 to 2.12 Å, where Ti had 6 O at 1.87 to 2.16 Å. At a charge of +1 the defect has the localised hole. 60% of its orbital is on one O, with 23% in all on three more O nearby. The first O's 2 bonds to Ti, of 1.91 to 2.11 Å, lengthen by between 0.06 and 0.18 Å, and its 4 bonds to Ba, of 2.79 to 2.89 Å, lengthen by between 0.00 and 0.03 Å.", "At a charge of +2 it or the atoms near it can rearrange, but the best such structure that was found misses being stable by 0.57 eV where it comes nearest: it has 6 O at 1.96 to 2.18 Å, where Ti had 6 O at 1.87 to 2.16 Å, and lies 0.3 Å off the site, and one O atom has moved 1.3 Å off its site, and two O have formed a bond of 1.51 Å.", "The following capture's numbers are only for information, and aren't settled, since the energy of one of its two charges isn't. At a charge of +1 the defect can capture an electron from the conduction-band bottom, which frees 3.67 eV. The atoms then move, by 1.8 amu^½ Å in mass-weighted distance, and give 0.81 eV to phonons, so the emission peaks at 2.86 eV. Of that relaxation, 0.30 eV is the correction for the cell's size, mostly for the ions' polarisation beyond it. The motion and its forces are only those within the cell. By the forces that set off that motion, the phonons' mean energy is 57 meV, and so the Huang–Rhys factor is 14. That makes the band 0.50 eV wide at half its height in the cold, and 0.56 eV at 300 K. The two states' parabolas cross 2.5 eV up, which is the classical barrier to capture without light. Any error in HSE06's gap passes into these energies.", "Where Zr has a partly filled d or f shell, its levels are less sure, since r²SCAN misplaces such a shell.", "A hole traps itself beside it by 0.29 eV, and in the perfect crystal by 0.28 eV, so the defect hardly binds it, and the energy and levels at a charge of +1 aren't counted.", "These numbers aren't settled, and are only for information. With the Fermi level at the valence-band top, the formation energy came out at 0.38 eV at a charge of +2 and −0.19 eV at +1. A localised carrier's energy is from an orbital of the distorted cell without it, and moves with its band edge from r²SCAN to HSE06. Counted from the valence-band top, the runs put the level (+1/0) at 0.29 eV.", "O₂ is taken as no richer than at 1000 K and 1 bar, and all else is at 0 K.", "In such a compound of Ti, HSE06's gap may be too wide as well as too narrow, and the levels' depths err with it. The edges' error also passes into the formation energies of charged states, and of those with a shallow or localised carrier.", "The chemical potentials rest on energies at 0 K in r²SCAN, by our DFT code, of the elements, the host and any competing phases, each relaxed within its symmetry and searched for lower magnetic states in small cells. Those phases were picked from lists of known and predicted crystals by earlier calculations and learned potentials' estimates, so one may have been missed. Unmeasured cells that seem to be only the host with a little of the guest weren't counted.", "The formation energy depends only on the difference between the two chemical potentials, and other pairs may give the same."], "on HSE06": ["Our DFT code then relaxed the perfect cell and three of the defect's structures in HSE06, on the same lattice. The perfect cell's atoms moved by up to 0.04 Å, which gained 0.23 eV, and the defect's structures were given the same moves beforehand. The valence-band top and the gap of 4.16 eV are HSE06's by our DFT code for the crystal's own cell, whose atoms were relaxed likewise, but on a k-mesh and with its symmetry kept. That widened the gap by 0.20 eV.", "The study in r²SCAN has these doubts. A hole traps itself beside it by 0.29 eV, and in the perfect crystal by 0.28 eV, so the defect hardly binds it, and the energy and levels at a charge of +1 aren't counted. The hybrid started only from its structures, so a level beside a charge of +1 isn't settled here either.", "At each structure's end our DFT code searched for a lower electronic state, with the net spin free. The atoms were held in that search, so it can miss a state that is lower only once they have moved. For the states that count it found none more than 0.03 eV lower.", "With r²SCAN, VASP also relaxed the states that are stable or nearly so in a larger supercell, of 130 atoms whose images lie 12.7 Å apart, and corrected them likewise. That changed their energies by +0.06 eV at +1 and +0.06 eV at 0. HSE06 wasn't run in that cell, and its energies at those charges are given the same changes. Any other charge takes the change of the nearest one that was repeated without a trapped carrier. Where its own hole is spread and not trapped, that state takes the change of the one without it.", "As the Fermi level rises through the gap, the defect's charge seems to go from +1 to 0. (+1/0) isn't settled, and came out 0.31 eV above the valence-band top and 3.85 eV below the conduction-band bottom. No negative state was found to be stable in the gap.", "Counting from the valence-band top, the study from r²SCAN's energies, in HSE06's gap of 3.96 eV on r²SCAN's structure, has (+1/0) at 0.29 eV. That study's energy at a charge of +1 isn't plain r²SCAN's, whose self-interaction tends to spread a carrier. The trapped hole's energy is taken from its orbital, as calculated in the same structure without that carrier. Not all of that study's levels are settled.", "At a charge of 0, it has 6 O at 2.04 to 2.14 Å, where Ti had 6 O at 1.83 to 2.22 Å. At a charge of +1, with one unpaired electron and 72% of the atoms' spin on one O, it has 6 O at 2.03 to 2.16 Å, where Ti had 6 O at 1.83 to 2.22 Å.", "At a charge of +2 it can rearrange, but the best such structure that was found misses being stable by 0.01 eV where it comes nearest: it has 6 O at 1.96 to 2.19 Å, where Ti had 6 O at 1.83 to 2.22 Å, and lies 0.3 Å off the site, and one O atom has moved 1.3 Å off its site, and two O have formed a bond of 1.46 Å.", "The defect's own relaxation in HSE06 gained 0.14 eV at +2, 0.20 eV at +1 and 0.21 eV at 0.", "The following capture's numbers are only for information, and aren't settled, since its level isn't. At a charge of +1 the defect can capture an electron from the conduction-band bottom, which frees 3.85 eV. The atoms then move, by 2.6 amu^½ Å in mass-weighted distance, and give 1.10 eV to phonons, so the emission peaks at 2.75 eV. Of that relaxation, 0.27 eV is the correction for the cell's size, mostly for the ions' polarisation beyond it. The motion and its forces are only those within the cell. By the forces that set off that motion, the phonons' mean energy is 54 meV, and so the Huang–Rhys factor is 20. That makes the band 0.57 eV wide at half its height in the cold, and 0.65 eV at 300 K. The two states' parabolas cross 1.7 eV up, which is the classical barrier to capture without light. Any error in HSE06's gap passes into these energies.", "Where Zr has a partly filled d or f shell, its levels are less sure, since its starting structures and spins come from semilocal functionals, and a hybrid too can misplace such a shell.", "In such a compound of Ti, HSE06's gap may be too wide as well as too narrow, and the levels' depths err with it.", "The search can miss holes that are trapped on separate anions, and the hybrid was given a further start for them only where its notes say so, on one choice of atoms. So a state with several holes may lie lower than any here, by some tenths of an eV or more, which would move or add levels on the valence band's side."], "on DD-RSH-CAM": ["Our DFT code then relaxed the perfect cell and three of the defect's structures in DD-RSH-CAM, on the same lattice. The perfect cell's atoms moved by up to 0.04 Å, which gained 0.33 eV, and the defect's structures were given the same moves beforehand. The valence-band top and the gap of 5.19 eV are DD-RSH-CAM's by our DFT code for the crystal's own cell, whose atoms were relaxed likewise, but on a k-mesh and with its symmetry kept. That widened the gap by 0.26 eV. DD-RSH-CAM's share of exact exchange falls from 100% at short range to 19% at long range, which is the inverse of the crystal's electronic permittivity, and is half way between at 0.3 Å. Where a band edge is made of d levels whose shell isn't full, DD-RSH-CAM's gap can be far too wide: by 1 to 3 eV in the monoxides from MnO to NiO (Liu et al., 2020, J. Phys.: Condens. Matter 32, 015502). In our tests it is 0.7 eV too wide in TiO₂, whose shell is empty, and in LiCoO₂, whose cobalt has no moment, it is 6.5 eV where HSE06 gives 4.2.", "The study in r²SCAN has these doubts. A hole traps itself beside it by 0.29 eV, and in the perfect crystal by 0.28 eV, so the defect hardly binds it, and the energy and levels at a charge of +1 aren't counted. The hybrid started only from its structures, so a level beside a charge of +1 isn't settled here either.", "At a charge of +2, some of the holes are in a bond between the host's own O atoms. In DD-RSH-CAM the lowest such bond that we found in the perfect crystal, calculated likewise, has its own level (+2/0) 1.25 eV above the valence-band top. The defect's state in DD-RSH-CAM lies 1.05 eV higher than it would with such holes in such bonds far away (by that bond's energy in the first supercell), so they are taken as the host's, and that method counts no charge from +2 up. Whether a charge more positive than +1 is stable isn't known.", "At each structure's end our DFT code searched for a lower electronic state, with the net spin free. The atoms were held in that search, so it can miss a state that is lower only once they have moved. For the states that count it found none more than 0.03 eV lower.", "With r²SCAN, VASP also relaxed the states that are stable or nearly so in a larger supercell, of 130 atoms whose images lie 12.7 Å apart, and corrected them likewise. That changed their energies by +0.06 eV at +1 and +0.06 eV at 0. DD-RSH-CAM wasn't run in that cell, and its energies at those charges are given the same changes. Any other charge takes the change of the nearest one that was repeated without a trapped carrier. Where its own hole is spread and not trapped, that state takes the change of the one without it.", "As the Fermi level rises through the gap, the defect's charge seems to go from +2 to +1, then 0. (+2/+1) isn't settled, and came out 0.42 eV above the valence-band top and 4.77 eV below the conduction-band bottom. (+1/0) isn't settled, and came out 1.09 eV above the valence-band top and 4.10 eV below the conduction-band bottom. No negative state was found to be stable in the gap.", "Counting from the valence-band top, the study from r²SCAN's energies, in HSE06's gap of 4.0 eV, has (+1/0) at 0.29 eV. That puts (+1/0) 3.67 eV below HSE06's conduction-band bottom. That study's energy at a charge of +1 isn't plain r²SCAN's, whose self-interaction tends to spread a carrier. The trapped hole's energy is taken from its orbital, as calculated in the same structure without that carrier. Not all of that study's levels are settled.", "At a charge of 0, it has 6 O at 2.04 to 2.15 Å, where Ti had 6 O at 1.82 to 2.22 Å. At a charge of +1, with one unpaired electron and 77% of the atoms' spin on one O, it has 6 O at 2.03 to 2.17 Å, where Ti had 6 O at 1.82 to 2.22 Å. At a charge of +2, it has 6 O at 1.96 to 2.19 Å, where Ti had 6 O at 1.82 to 2.22 Å, and lies 0.3 Å off the site, and one O atom has moved 1.4 Å off its site, and two O have formed a bond of 1.45 Å.", "The defect's own relaxation in DD-RSH-CAM gained 0.20 eV at +2, 0.31 eV at +1 and 0.27 eV at 0.", "The following capture's numbers are only for information, and aren't settled, since its level isn't. At a charge of +1 the defect can capture an electron from the conduction-band bottom, which frees 4.10 eV. The atoms then move, by 2.8 amu^½ Å in mass-weighted distance, and give 1.15 eV to phonons, so the emission peaks at 2.95 eV. Of that relaxation, 0.28 eV is the correction for the cell's size, mostly for the ions' polarisation beyond it. The motion and its forces are only those within the cell. By the forces that set off that motion, the phonons' mean energy is 54 meV, and so the Huang–Rhys factor is 21. That makes the band 0.59 eV wide at half its height in the cold, and 0.67 eV at 300 K. The two states' parabolas cross 1.9 eV up, which is the classical barrier to capture without light. Any error in DD-RSH-CAM's gap passes into these energies.", "Where Zr has a partly filled d or f shell, its levels are less sure, since its starting structures and spins come from semilocal functionals, and a hybrid too can misplace such a shell.", "The search can miss holes that are trapped on separate anions, and the hybrid was given a further start for them only where its notes say so, on one choice of atoms. So a state with several holes may lie lower than any here, by some tenths of an eV or more, which would move or add levels on the valence band's side.", "This Zr has no valence electron left to give once the defect's charge is 0, so at +2 the further holes are on the host's atoms."]}, "run_times": ["HSE06 single point, with a search for lower states, in our DFT code, 2 runs (60 atoms): 133 to 247 s each on 8 vCPUs (AMD EPYC, Intel Xeon).", "HSE06 relaxation, with a search for lower states, in our DFT code, 4 runs (60 atoms): 240 to 1,274 s each on 8 vCPUs (AMD EPYC, Intel Xeon).", "HSE06 band edges of the host in our DFT code (5 atoms): 7 s on 16 vCPUs (AMD EPYC).", "HSE06 relaxation of the host's own cell in our DFT code (5 atoms): 13 s on 8 vCPUs (AMD EPYC).", "HSE06 band edges of the host in our DFT code (5 atoms): 16 s on 8 vCPUs (Intel Xeon).", "DD-RSH-CAM single point, with a search for lower states, in our DFT code, 2 runs (60 atoms): 341 to 437 s each on 8 vCPUs (AMD EPYC, Intel Xeon).", "DD-RSH-CAM relaxation, with a search for lower states, in our DFT code, 4 runs (60 atoms): 403 to 7,865 s each on 8 vCPUs (AMD EPYC, Intel Xeon).", "DD-RSH-CAM band edges of the host in our DFT code (5 atoms): 13 s on 16 vCPUs (AMD EPYC).", "DD-RSH-CAM relaxation of the host's own cell in our DFT code (5 atoms): 23 s on 8 vCPUs (AMD EPYC).", "DD-RSH-CAM band edges of the host in our DFT code (5 atoms): 83 s on 8 vCPUs (Intel Xeon).", "HSE06 single point of a reference in our DFT code, 2 runs (2 atoms): 37 to 41 s each on 8 vCPUs (AMD EPYC).", "r²SCAN single point, with a search for lower states, in our DFT code, 3 runs (60 atoms): 25 to 43 s each on 8 vCPUs (AMD EPYC).", "r²SCAN single point of a reference in our DFT code, 2 runs (2 atoms): 6 to 8 s each on 8 vCPUs (AMD EPYC)."]}